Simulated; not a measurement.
{"guest": "Nb", "face": "Ir(100)", "about": "Nb in place of Ir, from the face inwards. That bears on whether it gathers at the face of a growing film of Ir, or is buried in it. The real clean face rebuilds into a denser layer, for which this cell has no room.", "method": "Plane-wave PAW DFT in VASP 6.6.1, with its usual datasets at 450 eV. rev-vdW-DF2 made the structures, from the proposals of the learned potential PET-MAD. RPBE, BEEF-vdW and r²SCAN+rVV10 are single points on those, with all lengths scaled to each one's own lattice. The face is an ideal one, in a small cell with no other defect, and energies are electronic unless they say otherwise. The slab is Ir48, 9.6 Å thick with its lowest 16 atoms held, in a cell of 0.60 nm² by 23.2 Å. Its k-mesh is 3×3 for structures and 5×5 for energies, which are extrapolated from a Gaussian smearing of 0.2 eV, and have a dipole correction. The slab's runs have no spin, and each state was tested for a magnet from one start in rev-vdW-DF2. Against rev-vdW-DF2's, lengths are +0.7% in RPBE, +0.6% in BEEF-vdW, -0.4% in r²SCAN+rVV10. The guest is counted from solid Nb, and the atom that it replaces from solid Ir.", "search": "One Ir atom was replaced in each of 3 of its planes. At each site, PET-MAD relaxed 32 starts up to 1.5 Å off the site, and DFT the lowest one or two that stayed within 2.4 Å of it and left the other atoms on theirs. Any structure in which whole planes of the film had slid was set aside, even if lower, since these values are for the unfaulted film. The guest may be lower between the atoms, on top of the face, or where a neighbour has filled the site, none of which is sought here, and nor is any barrier.", "known_errors": ["Our check against measurements, mostly quoted ones, had only lone atoms in pure metals, with no halogen and only two on a lattice site. It added the interstitials' zero-point energies. For the deepest H's energy against the enthalpy of solution in the bulk, in 14 cases (H), rev-vdW-DF2 was off by a mean 0.11 eV (24% of their mean size), and by 21% in the changes between them, which met our mark. The first figure is 42% in RPBE, 52% in BEEF-vdW and 23% in r²SCAN+rVV10. For the face's state against the deepest, beside the enthalpy of segregation, in 15 cases (C, S, Si and H), rev-vdW-DF2 was off by a mean 0.29 eV (23% of their mean size), and by 56% in the changes between them, which missed our mark. The first figure is 25% in RPBE, 25% in BEEF-vdW and 30% in r²SCAN+rVV10. Those on a lattice site were off by 0.70 eV (50%) and 0.75 eV (79%), against measurements that we had marked beforehand as weak.", "In random samples, the differences between a case's states and tops moved by a mean 0.01 eV (1% of their mean size) and at most 0.10 eV, in 174 cases, with two more k-points each way in rev-vdW-DF2. Lone atoms' formation energies then moved by a mean 0.01 eV (1% of their mean size) and at most 0.14 eV, in 171 cases. The Bader charges' grid wasn't tested.", "Our DFT code, a second code with its own datasets, differed on the energies between states and tops by a mean 0.02 eV (1% of their mean size) and at most 0.14 eV, in 122 cases, and in r²SCAN+rVV10 by a mean 0.02 eV (1% of their mean size) and at most 0.15 eV, in 122 cases. It didn't repeat the formation energies.", "On lattice sites, a larger slab moved those differences in rev-vdW-DF2 by a mean 0.11 eV (13% of their mean size) and at most 0.53 eV, in 18 cases, and the formation energies by a mean 0.09 eV (5% of their mean size) and at most 0.59 eV, in 20 cases.", "Between the atoms, a larger slab moved those differences in rev-vdW-DF2 by a mean 0.08 eV (4% of their mean size) and at most 0.37 eV, in 9 cases, and the formation energies by a mean 0.05 eV (4% of their mean size) and at most 0.20 eV, in 9 cases.", "With three times the starts, on the same potential, 1 of 119 states and 1 of 15 tops were new or over 0.05 eV lower."], "sites": [{"site_under_the_outermost_atoms_Å": 0.0, "the_guest_lies": "in the site", "formation_energy_eV": {"rev-vdW-DF2": -1.66, "RPBE": -1.55, "BEEF-vdW": -1.52, "r²SCAN+rVV10": -1.83, "range": "0.31 eV, 19% of their mean size", "signs": "agree"}, "energy_over_that_at_3.8_Å_eV": {"rev-vdW-DF2": 0.09, "RPBE": 0.17, "BEEF-vdW": 0.21, "r²SCAN+rVV10": 0.05, "range": "0.16 eV, 123% of their mean size", "signs": "agree"}, "in_rev-vdW-DF2": {"move_off_the_site_Å": 0.14, "height_over_the_clean_face's_outermost_atoms_Å": 0.14, "nearest_neighbours_Å": {"Ir": [2.71, 2.71, 2.71, 2.71, 2.77, 2.77, 2.77, 2.77]}, "bader_charge_e": 1.33, "largest_move_of_a_film_atom_Å": 0.06, "it_and_its_neighbours_Å": "Nb 0.00 0.00 0.14; Ir 0.00 -1.91 -1.78; Ir -1.91 0.00 -1.78; Ir 0.00 1.91 -1.78; Ir 1.91 0.00 -1.78; Ir -1.95 1.95 0.01; Ir -1.95 -1.95 0.01; Ir 1.95 1.95 0.01; Ir 1.95 -1.95 0.01"}}, {"site_under_the_outermost_atoms_Å": 1.8, "the_guest_lies": "in the site", "formation_energy_eV": {"rev-vdW-DF2": -2.26, "RPBE": -2.23, "BEEF-vdW": -2.24, "r²SCAN+rVV10": -2.44, "range": "0.21 eV, 9% of their mean size", "signs": "agree"}, "energy_over_that_at_3.8_Å_eV": {"rev-vdW-DF2": -0.5, "RPBE": -0.51, "BEEF-vdW": -0.51, "r²SCAN+rVV10": -0.55, "range": "0.05 eV, 10% of their mean size", "signs": "agree"}, "in_rev-vdW-DF2": {"move_off_the_site_Å": 0.08, "height_over_the_clean_face's_outermost_atoms_Å": -1.74, "nearest_neighbours_Å": {"Ir": [2.63, 2.63, 2.63, 2.63, 2.74, 2.74, 2.74, 2.74, 2.79, 2.79, 2.79, 2.79]}, "bader_charge_e": 1.52, "largest_move_of_a_film_atom_Å": 0.04, "it_and_its_neighbours_Å": "Nb 0.00 0.00 -1.74; Ir 1.94 0.00 0.04; Ir 0.00 -1.94 0.04; Ir 0.00 1.94 0.04; Ir -1.94 0.00 0.04; Ir -1.93 -1.94 -1.82; Ir -1.94 1.93 -1.82; Ir 1.93 1.94 -1.82; Ir 1.94 -1.94 -1.82; Ir 0.00 -1.93 -3.76; Ir -1.93 0.00 -3.76; Ir 0.00 1.93 -3.76; Ir 1.93 0.00 -3.76"}}, {"site_under_the_outermost_atoms_Å": 3.8, "the_guest_lies": "in the site", "formation_energy_eV": {"rev-vdW-DF2": -1.76, "RPBE": -1.72, "BEEF-vdW": -1.72, "r²SCAN+rVV10": -1.89, "range": "0.17 eV, 10% of their mean size", "signs": "agree"}, "in_rev-vdW-DF2": {"move_off_the_site_Å": 0.0, "height_over_the_clean_face's_outermost_atoms_Å": -3.77, "nearest_neighbours_Å": {"Ir": [2.72, 2.72, 2.72, 2.72, 2.74, 2.74, 2.74, 2.74, 2.75, 2.75, 2.75, 2.75]}, "bader_charge_e": 1.46, "largest_move_of_a_film_atom_Å": 0.06, "it_and_its_neighbours_Å": "Nb 0.00 0.00 -3.77; Ir 0.00 1.93 -5.69; Ir 1.93 0.00 -5.69; Ir -1.93 0.00 -5.69; Ir 0.00 -1.93 -5.69; Ir -1.94 -1.94 -3.75; Ir 1.94 -1.94 -3.75; Ir 1.94 1.94 -3.75; Ir -1.94 1.94 -3.75; Ir 1.91 0.00 -1.80; Ir 0.00 -1.91 -1.80; Ir -1.91 0.00 -1.80; Ir 0.00 1.91 -1.80"}}], "run_times": ["rev-vdW-DF2 single points on a crystal at several volumes in VASP, 2 runs (1 atoms): 359 to 382 s each on 16 vCPUs (AMD EPYC).", "RPBE single points on a crystal at several volumes in VASP, 2 runs (1 atoms): 25 to 35 s each on 16 vCPUs (AMD EPYC, Intel Xeon).", "BEEF-vdW single points on a crystal at several volumes in VASP, 2 runs (1 atoms): 226 to 380 s each on 16 vCPUs (AMD EPYC, Intel Xeon).", "r²SCAN+rVV10 single points on a crystal at several volumes in VASP, 2 runs (1 atoms): 80 to 96 s each on 16 vCPUs (AMD EPYC).", "a search with the learned potential PET-MAD, 4 runs (48 atoms): 38 to 50 s each on 16 vCPUs (AMD EPYC).", "rev-vdW-DF2 relaxation of a slab in VASP, with the learned potential PET-MAD choosing the steps, 5 runs (48 atoms): 438 to 939 s each on 16 vCPUs (AMD EPYC).", "rev-vdW-DF2 single point on a slab in VASP, with Bader's charges by critic2, 4 runs (48 atoms): 439 to 513 s each on 16 vCPUs (AMD EPYC, Intel Xeon).", "RPBE, BEEF-vdW and r²SCAN+rVV10 single points on a slab in VASP, 4 runs (48 atoms): 2,249 to 3,795 s each on 16 vCPUs (AMD EPYC).", "rev-vdW-DF2 test for spin in VASP, 4 runs (48 atoms): 979 to 2,521 s each on 16 vCPUs (AMD EPYC, Intel Xeon)."]}